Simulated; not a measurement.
{"formula": "Y8CAs4S3", "space_group": "R-3m", "property": "electric field gradients and quadrupole couplings", "method": {"name": "r²SCAN", "program": "dft", "known_error": "In our tests on 74 crystals, 83 quadrupole couplings of various elements lay typically 10% from the measured ones, and within 25% four times in five, though small ones can be far off."}, "notes": ["The gradients are for atoms at rest. Vzz is the tensor's principal value of largest size. A coupling is the size of eQVzz/h, for the isotope's tabulated quadrupole moment Q (Stone, IAEA, INDC(NDS)-0833, 2021). A site's number counts its element's sites in the structure's order."], "caution": "Some of these results are doubtful; see the notes after them.", "structure": {"cell": {"a": 7.976, "c": 19.46}, "sites": [["Y", "6c", 0, 0, 0.2499], ["Y", "18h", 0.1566, 0.8434, 0.0783], ["C", "3a", 0, 0, 0], ["As", "3b", 0, 0, 0.5], ["As", "9d", 0.5, 0, 0.5], ["S", "9e", 0.5, 0, 0]], "relaxed_in": "r²SCAN", "starting_structure": "a calculated one from the Alexandria database"}, "values": {"sites": {"Y1": {"Vzz_1e21_V_per_m2": 0.58, "asymmetry": 0.0}, "Y2": {"Vzz_1e21_V_per_m2": -3.97, "asymmetry": 0.14}, "C": {"Vzz_1e21_V_per_m2": -0.35, "asymmetry": 0.0}, "As1": {"Vzz_1e21_V_per_m2": 1.88, "asymmetry": 0.0, "Vzz_axis": "along c", "isotope": "75As", "quadrupole_coupling_size_MHz": 14.1, "highest_NQR_line_MHz": 7.07}, "As2": {"Vzz_1e21_V_per_m2": 2.11, "asymmetry": 0.22, "Vzz_axis": "at 30° to its shortest bond (to Y)", "isotope": "75As", "quadrupole_coupling_size_MHz": 15.8, "highest_NQR_line_MHz": 7.98}, "S": {"Vzz_1e21_V_per_m2": -1.65, "asymmetry": 0.27, "isotope": "33S", "quadrupole_coupling_size_MHz": 2.77, "highest_NQR_line_MHz": 1.4}}}, "ground_state": {"method": "r²SCAN", "program": "dft", "energy_above_hull_meV_per_atom": 61, "magnetic_order": "none"}, "notes_on_the_results": {"notes": ["By Löwdin's projections, As1's p orbital along the axis of Vzz holds 1.38 electrons, and the two across it 1.38 each on average; As2's p orbital along the axis of Vzz holds 1.35 electrons, and the two across it 1.35 each on average. These counts move charge from anions to cations, so they compare only between sites with like neighbours, and to about 0.03 electron. In our tests an imbalance of under 0.2 electron followed the gradient poorly.", "At Y1, Y2, C and S, a coarser mesh of k-points may change the gradient by up to a quarter, or by 0.04 × 10²¹ V/m² where it is small."]}, "run_times": {"this_property": ["r²SCAN single point with electric field gradients, 2 runs (16 atoms): 15 s (7×7×7 k-mesh) and 17 s (8×8×8 k-mesh) on 16 vCPUs (Intel Xeon).", "r²SCAN single point (16 atoms, 676 k-points): 29 s on 16 vCPUs (Intel Xeon).", "Together these used 16 vCPU-minutes."]}}